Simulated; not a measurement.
{"formula": "VMo2Ir3", "space_group": "Pmmm", "property": "optical response and colour of a metal", "method": {"name": "r²SCAN", "program": "dft", "known_error": "In our tests on 21 metals, its reflectance near 633 nm missed the measured one by 4 percentage points in the median, but by 19 to 28 in copper, TiN and AuAl₂, and in an earlier test by 38 in VN."}, "notes": ["The spectrum is that of independent particles, without local fields or spin–orbit coupling. The free electrons' damping isn't calculated, but taken as 0.1 eV. The transitions between bands are smeared by 0.1 eV, and their lifetimes, which would smooth peaks and dips, are left out.", "A reflectance is a flat surface's at normal incidence, and the colour is that of its mirror reflection in daylight. They and ε are means over polarisations. The film is free-standing and has that mean ε, and the sunlight is AM1.5G. The sphere is far smaller than the wavelength, and a value for a range is a mean over photon energy. The dip is the lowest clear local minimum from 390 to 750 nm, and its place is only rough.", "The lowest plasmon is taken as the first energy at which ε₁ rises through zero with an ε₂ under 2, or under 5 if that zero is sharp. The strongest peak of energy loss can lie far higher. Over 8 eV ε₁ often grazes zero, so the plasmon can be many eV wide, and another zero could have counted. Its energy hasn't been tested against measurement."], "structure": {"cell": {"a": 2.744, "b": 3.837, "c": 8.211}, "sites": [["V", "1a", 0, 0, 0], ["Mo", "2q", 0, 0, 0.3312], ["Ir", "1h", 0.5, 0.5, 0.5], ["Ir", "2t", 0.5, 0.5, 0.1631]], "relaxed_in": "r²SCAN", "starting_structure": "a calculated one from the Alexandria database"}, "values": {"unscreened_plasma_energy_of_free_electrons_eV": 6.74, "least_unscreened_plasma_energy_over_polarisations_eV": 6.64, "polarisation_of_plasmon_and_onset": "none, as they are those of the mean ε", "lowest_plasmon_eV": 13.07, "interband_onset_eV": null, "reflectance_percent": {"450 nm": 62, "550 nm": 63, "633 nm": 60, "650 nm": 60}, "permittivity_at_633_nm": {"ε1": 5.8, "ε2": 35}, "dip_in_reflectance": {"wavelength_nm": 720, "reflectance_percent": 60}, "interband_ε2": {"0.5 eV": 52, "0.75 eV": 28, "1 eV": 35, "1.25 eV": 38, "1.5 eV": 34, "2 eV": 35, "3 eV": 29, "5 eV": 12}, "colour_CIELAB": {"L*": 83, "a*": -2, "b*": 0, "C*": 2}, "sunlight_absorbed_by_an_opaque_piece_percent": 34, "daylight_through_a_10_nm_film_percent": 10, "width_of_hyperbolic_range_eV": 0.0, "absorption_of_a_small_sphere_in_water_um2_per_um3": {"400 to 700 nm": 7.8, "700 to 1350 nm": 3.8}, "mean_interband_ε2_from_800_to_2500_nm": 35}, "ground_state": {"method": "r²SCAN", "program": "dft", "energy_above_hull_meV_per_atom": 39, "magnetic_order": "none"}, "notes_on_the_results": {"notes": ["The free electrons' plasma energy is 6.74 eV (6.9 along a, 6.7 along b and 6.6 along c). The mean ε₁ first rises through zero at 1.58 eV, but with an ε₂ of 33 that is too damped to count as a plasmon. The lowest zero that is sharp, or has little loss, is the plasmon at 13.07 eV.", "Up to 8 eV, the mean ε₂ of the transitions between bands has a local peak of 38 at 1.3 eV. It is already over 1 at 0.3 eV, the lowest energy that is looked at, so no onset is given. A clear window, in which it stays under 1 just above the plasmon, is looked for only where the plasmon lies under 5 eV.", "At 633 nm, depending on the polarisation, it reflects 61% along a, 59% along b and 62% along c, a contrast of 3 points.", "The absorption of a small sphere of it in water has no strong, clear peak between 0.5 and 5 eV, but rises to 35 μm² per μm³ by 5 eV. The sphere's plasmon needs ε₁ near −3.5 and a small ε₂.", "From 1.17 eV to 1.88 eV, ε₁ is negative for one polarisation and positive for another, and that is the widest of several such stretches. But to count as hyperbolic it has to be larger in size than ε₂ in both, and no such range is 0.05 eV wide. Within that stretch it comes nearest at 1.48 eV, where ε is −7.0 + 38i along a, 6.0 + 28i along b and −8.7 + 43i along c."]}, "run_times": {"this_property": ["r²SCAN single point with independent-particle optics (6 atoms, 672 k-points, 336-point k-mesh for the optics, 106 bands, k·p interpolation between the k-points): 2.0 min on 4 vCPUs (AMD EPYC)."]}}